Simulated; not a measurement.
{"fragment": "O", "formula": "O", "covered_by": "CO*, 6 in the cell, or 5.8 a nm²", "face": "Ir(111)", "about": "Part of a network of reactions for the thermal atomic layer deposition of Ir on itself. The slab was cut from the crystal at rev-vdW-DF2's lattice (a = 3.859 Å), and is 11.1 Å thick, with its lowest 67% of atoms held. In rev-vdW-DF2's tests of this slab with Cl, CO and an adatom, a finer k-mesh than the energies' moved an energy of adsorption by up to 0.02 eV (1.0%), a wider cell (where the site was the same) by 0.05 eV (2.3%), and more held layers by 0.06 eV (2.9%), where the percentages are of those energies' mean size.", "method": "Plane-wave PAW DFT in our DFT code. rev-vdW-DF2 made the structures and vibrations, from starts that learned potentials proposed, and r²SCAN+rVV10, optB88-vdW and RPBE are single points on those structures. optB88-vdW is close kin to rev-vdW-DF2, so their agreement shows little. RPBE has no dispersion, so it binds large fragments too weakly, to the slab and to each other. A star marks what is adsorbed. Energies are electronic, with no zero-point energy unless they say so. PET-MAD ran with D3 dispersion. The slab is Ir96, with its lowest 64 atoms held, in a cell of 1.03 nm² by 27.5 Å, with a dipole correction. Its k-mesh is 2×2 shifted for structures and 3×3 shifted for energies, which are extrapolated from a Gaussian smearing of 0.2 eV. Each energy had a search for lower electronic states. rev-vdW-DF2's also tested for a magnet, and the other methods have spin only where it found one. In a bond or a structure the slab's atoms are marked (s) and the layer's (l), and z is from the slab's highest atom under the layer alone. Atoms count as bonded within 1.22 times the sum of their covalent radii plus 0.1 Å, and hollows of different stacking aren't told apart. Wavenumbers are with the slab held still, so by the reduced mass the stretch of a bond to one of its atoms is too low, by up to about half where that atom is much the lighter. The layer is held still too, so the stretch of a heavy atom's bond to one of its light atoms can be several times too low. The layer's copies are spectators, and whatever the equation names is added to them. Every structure has that same count, which stay whole on the slab but are arranged anew, and its energy is taken against the layer alone, as its own search arranged it, which needn't be the lowest way. What is added can squeeze the spectators into the rest of a small cell, which can cost more than on a wide face at this coverage. Only a metal atom that is added, bare or in a complex, may bond to spectators, and not if one of its ligands is their like. Any other bond to one counts as another species, and so as another step. Whether such a layer would form, or last at a process's temperature, isn't tested here.", "the_layer_alone_in_rev-vdW-DF2": {"copies_by_their_bonds": {"C to 1 Ir": 6}}, "known_errors": ["Against 9 binding energies of H, O and small molecules on Ru, Rh and Ir, derived from measurements, the mean absolute error was 0.33 eV (29% of the mean size) in rev-vdW-DF2, 0.49 (43%) in r²SCAN+rVV10, 0.33 (29%) in optB88-vdW and 0.29 (25%) in RPBE. In rev-vdW-DF2, all of them were too strong. RPBE's error is mostly that of NH₃ and two alkanes, which it binds too weakly or not at all. In rev-vdW-DF2, 7 differences between them of over 0.2 eV (0.61 on average) were 25% off, and 100% had the right sign. So rev-vdW-DF2 missed our pass mark (0.2 eV and 25%, with differences under 50% off and 85% right in sign). Trends between faces are barely tested. No measured case had a halogen, a precursor or a large ligand, or was on Mo or a compound.", "That check is of clean faces. Among spectators only two values were checked, water's binding among O on Ru and CO's barrier to burning among O on Rh (with 0.44 of a layer, against the measured 0.5), and the mean absolute error was 0.18 eV (20% of the mean size) in rev-vdW-DF2, 0.33 (37%) in r²SCAN+rVV10, 0.18 (21%) in optB88-vdW and 0.27 (30%) in RPBE. These are too few for a pass.", "A lower arrangement may exist. A fragment that is no step's reactant has seldom had such a start.", "Of 161 random states and tops on covered faces, a search twice as long from another seed found one lower by over 0.1 eV for 29 (18%), by 1.12 eV at most, and only a higher one for 25. It found one for 1 of the 2 that had none.", "In 14 random cases with no spin in the narrower cells, VASP's r²SCAN+rVV10 gave the saddles' heights over their two ends within 0.008 eV of this program's on average (1.0% of their mean size), and 0.04 eV at worst."], "search": "The learned potential PET-MAD relaxed 72 starts, and then 32 changes to the lowest. Some were set aside, as it bonded to a spectator (7 starts). Another learned potential relaxed the lowest again. DFT relaxed 4 of the proposed structures.", "reaction": "H2O(g) → O* + H2(g)", "its_energy_eV": {"covered": {"rev-vdW-DF2": 0.49, "r²SCAN+rVV10": 0.47, "optB88-vdW": 0.45, "RPBE": 0.97, "range": "0.52 eV, 87% of their mean size (0.04 eV without RPBE)", "signs": "agree"}, "clean": {"rev-vdW-DF2": 0.44, "r²SCAN+rVV10": 0.42, "optB88-vdW": 0.4, "RPBE": 0.85}}, "rise_from_the_clean_face_eV": {"rev-vdW-DF2": 0.05, "r²SCAN+rVV10": 0.04, "optB88-vdW": 0.05, "RPBE": 0.12, "range": "0.08 eV, of values near zero (0.01 eV without RPBE)", "signs": "agree"}, "in_rev-vdW-DF2": {"bonded": "O to 3 Ir", "bonded_on_the_clean_face": "O to 3 Ir", "bonds_to_the_slab_Å": {"O1–Ir(s)": [2.06, 2.06, 2.07]}, "bader_charge_e": -0.77, "work_function_eV": {"the_layer_alone": 6.11, "with_it": 6.16}, "wavenumbers_cm-1": "337 339 497", "to_the_nearest_spectators_Å": ["O1–C(l) 3.25", "O1–C(l) 3.25", "O1–C(l) 3.25"], "structure_Å": "O1 0.00 0.00 1.14; Ir(s) 0.01 -1.57 -0.20; Ir(s) -1.37 0.78 -0.20; Ir(s) 1.36 0.79 -0.20; C(l) 0.19 3.17 1.83; C(l) 2.66 -1.75 1.82; C(l) -2.83 -1.42 1.84"}, "run_times": ["a search for a fragment's layers with the learned potential PET-MAD (136 atoms): 3,047 s on 16 vCPUs (AMD EPYC).", "anneals by molecular dynamics, and relaxations with a learned potential, and not DFT (108 atoms): 97 s on one shared H100.", "relaxations with a learned potential, and not DFT, 2 runs (108 to 109 atoms): 1 s each on one shared H100.", "rev-vdW-DF2 relaxation of a slab in our DFT code, 9 runs (108 to 109 atoms): 93 to 239 s each on 16 vCPUs (AMD EPYC, Intel Xeon).", "rev-vdW-DF2 single point on a slab in our DFT code, with a search for lower electronic states, 3 runs (108 to 109 atoms): 54 to 575 s each on 16 vCPUs (AMD EPYC, Intel Xeon).", "a search for a fragment's poses with the learned potential PET-MAD (97 atoms): 48 s on 16 vCPUs (AMD EPYC).", "a search for a fragment's poses among spectators with the learned potential PET-MAD (109 atoms): 353 s on 16 vCPUs (Intel Xeon).", "r²SCAN+rVV10 single point on a slab in our DFT code, with a search for lower electronic states, 2 runs (108 to 109 atoms): 230 to 312 s each on 16 vCPUs (AMD EPYC).", "optB88-vdW single point on a slab in our DFT code, with a search for lower electronic states, 2 runs (108 to 109 atoms): 79 to 150 s each on 16 vCPUs (AMD EPYC, Intel Xeon).", "RPBE single point on a slab in our DFT code, with a search for lower electronic states, 2 runs (108 to 109 atoms): 45 to 89 s each on 16 vCPUs (AMD EPYC, Intel Xeon).", "rev-vdW-DF2 force constants of an adsorbate by finite differences in our DFT code (109 atoms): 412 s on 16 vCPUs (AMD EPYC)."]}